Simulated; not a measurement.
{"formula": "K4U3PuS8", "space_group": "R-3m", "property": "electric field gradients and quadrupole couplings", "method": {"name": "r²SCAN+rVV10", "program": "dft", "known_error": "In our tests on 74 crystals, none a known magnet or with a U, 83 quadrupole couplings lay typically 10% from the measured ones, but small ones can be far off, and in four salts with nearly degenerate d orbitals Fe's Mössbauer splittings were mostly 1.6 to 3 times too large."}, "notes": ["The gradients are for atoms at rest. Vzz is the tensor's principal value of largest size. A coupling is the size of eQVzz/h, for the isotope's tabulated quadrupole moment Q (Stone, IAEA, INDC(NDS)-0833, 2021). A site's number counts its element's sites in the structure's order.", "Spin–orbit coupling is left out, which can move the gradients at and beside U and Pu. In our tests it moved some heavy elements' by next to nothing, and Bi's in Bi₂Se₃ by over half.", "The gradients are those of the magnetic state, whose order, uneven filling of the orbitals or slight distortion can give a site a gradient or an asymmetry that the structure's symmetry forbids. Where it makes a site's atoms differ, the largest is given. An NQR line leaves out the hyperfine field of that order, which would split it.", "The remaining notes are on the crystal's structure and ground state.", "A partly filled 5f shell has several states in r²SCAN, and a calculation can end in one that is up to 0.1 eV per atom above the lowest, with another gap and another ranking of the magnetic orders.", "The ground state's moments on uranium and plutonium are the spins alone, without the orbital moments that spin–orbit coupling brings. The real moments on uranium and plutonium, and their order, may be quite different, or they may vanish.", "r²SCAN puts the filled 5f levels of uranium and plutonium too high and the empty ones too low, which can close a gap, and then makes its magnetic order unreliable.", "r²SCAN+rVV10 can give a metal moments that are too large, or that the real one lacks, and can choose the wrong order."], "caution": "Some of these results are doubtful; see the notes after them.", "values": {"sites": {"K1": {"Vzz_1e21_V_per_m2": -1.59, "asymmetry": 0.0, "Vzz_axis": "along c", "isotope": "39K", "quadrupole_coupling_size_MHz": 2.32, "highest_NQR_line_MHz": 1.16}, "K2": {"Vzz_1e21_V_per_m2": -1.62, "asymmetry": 0.02, "Vzz_axis": "along c", "isotope": "39K", "quadrupole_coupling_size_MHz": 2.36, "highest_NQR_line_MHz": 1.18}, "U": {"Vzz_1e21_V_per_m2": null}, "Pu": {"Vzz_1e21_V_per_m2": null}, "S1": {"Vzz_1e21_V_per_m2": -0.03}, "S2": {"Vzz_1e21_V_per_m2": -0.28, "asymmetry": 1.0, "isotope": "33S", "quadrupole_coupling_size_MHz": 0.476, "highest_NQR_line_MHz": 0.274}}}, "structure": {"cell": {"a": 8.174, "c": 22.061}, "sites": [["K", "3a", 0, 0, 0], ["K", "9e", 0.5, 0, 0], ["U", "9d", 0.5, 0, 0.5], ["Pu", "3b", 0, 0, 0.5], ["S", "6c", 0, 0, 0.2368], ["S", "18h", 0.1657, 0.8343, 0.0965]], "relaxed_in": "r²SCAN+rVV10", "starting_structure": "a calculated one from the Alexandria database"}, "ground_state": {"method": "r²SCAN+rVV10", "program": "dft", "energy_above_hull_meV_per_atom": 5, "magnetic_order": "ferromagnetic", "kind_of_order_is_decided_in_this_method": false}, "notes_on_the_results": {"notes": ["In 10²¹ V/m², Vzz comes out as +9.21 (asymmetry 0.15) at U and +27.2 (asymmetry 0.00) at Pu. That isn't given as a value, since the f shell may be partly filled, and this calculation can't be relied on for which of its orbitals are filled.", "At S1 and S2, a coarser mesh of k-points may change the gradient by up to a quarter, or by 0.04 × 10²¹ V/m² where it is small.", "At S1 the asymmetry comes out as 0.00, and 33S's coupling and highest NQR line as 0.057 and 0.029 MHz. Only Vzz is given as a value, and it shows only that the gradient is near zero, since in a metal so small a one may be mostly the k-mesh's noise.", "Where the asymmetry is near 1, Vzz's sign and axis say little.", "The remaining notes are on the crystal's structure and ground state.", "The magnetic order is undecided, since the lowest states are too close to rank with confidence.", "Spin–orbit coupling takes the ground state's density of states at the Fermi level from 0.42 to 0.55 per eV per atom."]}, "run_times": {"this_property": ["r²SCAN+rVV10 single point with electric field gradients, 2 runs (16 atoms, spin-polarised): 1.9 min (6×6×6 k-mesh) and 3.0 min (448 k-points) on 16 vCPUs (Intel Xeon)."]}}